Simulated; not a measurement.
{"formula": "ScSbSe3", "space_group": "R3m", "property": "point defect", "of": {"defect": "Se on Sb's site"}, "method": {"name": "HSE06 supercell at one k-point, with the atoms held where r²SCAN+rVV10 left them after a search in PBEsol, and corrected for its size", "program": "VASP 6.6.1, with our DFT code for the band gap and the permittivities, and pydefect 0.10.1 for the correction"}, "notes": ["Charges from +1 to −3 were calculated, in a supercell of 50 atoms whose images lie 10.4 Å apart. There, at one mean-value k-point, away from Γ, VASP relaxed 20 defect structures with PBEsol, and then, with r²SCAN+rVV10, the best at each charge that the defect held. A relaxation stops, often at its first step in the second functional, once it is predicted to gain under 4 meV more in the first or 8 meV in the second, and that gain is counted. One that runs out of steps may have up to 50 meV left. The size correction (after Kumagai and Oba) uses a static permittivity of 12 to 53 by axis.", "Only the nearest neighbours are listed, so longer bonds may be left out.", "The remaining notes are on the crystal's structure and ground state.", "Without spin–orbit coupling, a narrow gap in r²SCAN+rVV10 of a compound of Sb, Te, Hg or Tl can be too wide as well as too narrow.", "With spin–orbit coupling a gap in r²SCAN+rVV10 is usually too narrow, so it needn't be nearer the real one than the gap without."], "caution": "Some of these results are doubtful; see the notes after them.", "values": {"host_band_gap_eV": 1.24}, "structure": {"cell": {"a": 3.935, "c": 28.501}, "sites": [["Sc", "3a", 0, 0, 0], ["Sb", "3a", 0, 0, 0.2031], ["Se", "3a", 0, 0, 0.38], ["Se", "3a", 0, 0, 0.6077], ["Se", "3a", 0, 0, 0.8157]], "relaxed_in": "r²SCAN+rVV10", "starting_structure": "a calculated one, made by putting other elements into a structure from the Materials Project or the Crystallography Open Database and relaxing it with the learned potential PET-OMat"}, "ground_state": {"method": "r²SCAN+rVV10", "program": "our DFT code", "energy_above_hull_meV_per_atom": 41, "magnetic_order": "none"}, "notes_on_the_results": {"notes": ["VASP then ran HSE06 on six of the defect's structures and on the perfect cell, with the atoms held. Those are the states that were stable in r²SCAN or might become so, and the hybrid hasn't tested any other charge. The valence-band top is the perfect cell's highest level, moved by r²SCAN's step from its k-point to the true top, and the gap of 1.2 eV is HSE06's by our DFT code. These values leave out spin–orbit coupling, which narrows the ground state's gap by 0.26 eV.", "A carrier is widely spread in the hybrid. In so small a cell its exchange with itself and the size correction then make its level too deep, so that isn't settled. In our tests such acceptors came out 0.15 to 0.35 eV deeper than measured.", "As the Fermi level rises through the gap, the defect's charge seems to go from 0 to −1, then −3. (0/−1) isn't settled, and came out 0.05 eV above the valence-band top and 1.18 eV below the conduction-band bottom. (−1/−3) isn't settled: at a charge of −2, its hole might trap itself in so polar a crystal, and no distortion that would trap it was calculated. Whatever that state's energy, the charges −1 and −3 cross 0.19 eV above the valence-band top and 1.04 eV below the conduction-band bottom. The charge of −1 may not be stable at all, since the state at a charge of −2 may lie lower. No positive state was found to be stable in the gap (though the crossing (+1/0) lies only 0.10 eV inside the valence band).", "Counting from the valence-band top, the study from r²SCAN+rVV10's energies, in the same gap, has (0/−1) shallow, about 0.01 eV from the valence-band top by a hydrogen-like model; (−1/−3) unsettled at 0.19 eV.", "At a charge of 0, with one unpaired electron and 50% of the atoms' spin on two Se, it has 2 Se at 2.40 Å, where Sb had 6 Se at 2.75 to 3.05 Å (of which 4 Se are now 3.14 to 3.40 Å away), and lies 0.5 Å off the site. At a charge of −1, it has 3 Se at 2.51 to 2.63 Å, where Sb had 6 Se at 2.75 to 3.05 Å (of which 3 Se are now 3.98 to 4.01 Å away), and lies 1.3 Å off the site. At a charge of −3, it has 2 Se at 2.48 to 2.75 Å and 1 Sb at 2.64 Å, where Sb had 6 Se at 2.75 to 3.05 Å (of which 4 Se are now 3.33 to 4.48 Å away), and lies 1.5 Å off the site, and one Se atom has moved 0.9 Å away from the defect's site.", "At a charge of 0 a carrier has a wide orbital, which in so small a cell gains up to 0.10 eV too much by exchange with itself, so it may be bound that much less.", "These further numbers aren't settled. By HSE06's own states, at +1, 0, −1, −2 and −3, (−2/−3) lies 0.22 eV inside the valence band.", "The remaining notes are on the crystal's structure and ground state.", "Another structure of this formula, one from Alexandria in space group P2_1/m, lies 14 meV per atom below the crystal."], "on_the_method": {"known_error": "This sort of defect wasn't checked systematically, but donors' levels deeper than 0.1 eV were 0.3 eV from measured ones on average, and anion vacancies' 0.5 eV."}}, "run_times": {"this_property": ["Our DFT code, r²SCAN single point, 2 runs (5 atoms): 6 s (100 k-points) and 7 s (392 k-points) on 4 vCPUs (AMD EPYC).", "Our DFT code, r²SCAN single point with band energies, 4 runs (5 atoms, 100 k-points): from 7 s (bands at 60 k-points) to 9 s (bands at 19 k-points) on 4 vCPUs (AMD EPYC), summing to 31 s.", "Our DFT code, HSE06 single point with band energies (5 atoms, 121 k-points, bands at 3 k-points): 56 s on 16 vCPUs (AMD EPYC).", "Our DFT code, r²SCAN single point with band energies (5 atoms, 169 k-points, bands at 4 k-points): 7 s on 4 vCPUs (AMD EPYC).", "Our DFT code, r²SCAN DFPT Γ-point phonons, permittivity and Born charges with their ground state (5 atoms, 242 k-points, further k-points of its own for the field's response): 38 s on 16 vCPUs (AMD EPYC).", "pydefect, finite-size charge corrections, 25 runs: 2 to 3 s each on 4 vCPUs (Intel Xeon), summing to 54 s.", "Its runs, timed or not, include those on the perfect crystal, and the semilocal search for the defect's structures."]}}